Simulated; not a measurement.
{"material": "amorphous Be₀.₈Al₀.₂O₁.₁ on monolayer MoS₂", "family": "amorphous insulators on monolayer channels", "design": {"channel": "MoS2", "host": "Be", "guest": "Al", "share": 0.2, "nitrogen": 0}, "what": "band alignment of amorphous Be₀.₈Al₀.₂O₁.₁ and monolayer MoS₂, as the mean of 16 stacks", "method": "A stack is periodic, with one perfect trigonal prismatic sheet of 12 formula units between the two faces of a film of the insulator. The film was melted and quenched alone by the learned potential PET-MAD, with every mass set to 25 u, and four hydrogens on each face, which extra anions balance (two H₂O in an oxide). Restraints kept it within 21 Å, the anions apart, and each hydrogen on an anion near its face. That potential, with D3's dispersion, laid the sheet on the film and set the stack's height. Then r²SCAN+rVV10 relaxed its atoms for up to about eight steps at Γ, and r²SCAN at one other k-point lined up the sheet and the film's middle by the potentials at their atoms. The insulator's edges are medians over 6 cells of the glass alone, which PET-MAD quenched and r²SCAN relaxed. They are from PBE0 with 1/ε∞ of exact exchange, in one snapshot of PET-MAD's zero-point and 300 K vibrations. The sheet is cut from the 2H crystal, as r²SCAN+rVV10 relaxes that. Its edges are the free sheet's in HSE06, each moved as spin–orbit coupling moves r²SCAN's. The code is our DFT code, but for the crystal, the spin–orbit shifts and the glass's ε∞, which are VASP's. The optical permittivity is from r²SCAN in VASP.", "check_against_measurements": {"summary": "This method failed its check, against 20 barriers for holes by photoemission on MoS₂ and WS₂ of one or more layers. A change of insulator was 1.31 eV off (root mean square), where 0.5 was allowed and predicting no change gives 1.28. The values were 1.0 eV off, and the worst, one each of TiO₂ and ZnO, 2.5 eV. Three changes of channel on silica were 0.95 eV off, against 0.57. Six conduction edges by internal photoemission were from 0.4 eV too low to 1.4 eV too high. These figures are from before hydrogen was tethered to the anions in the melt. The channel's gap, which the barrier for electrons subtracts, is unchecked, as are the density, the permittivity and the bonds.", "properties": {}}, "caveats": ["The barriers rest on the dipoles of the film's faces, which the potential and the assumed amount of hydrogen set, and the standard errors leave that out. The potential feels no long-range field, and nothing keeps a film unpolarised. So a stack's barriers are for the film's middle, between faces whose own can differ by 2 eV. An insulator that is grown on a sheet may meet it quite differently, and its screening of the sheet's gap isn't included.", "A stack has a gap if r²SCAN gives it over 0.3 eV at its one k-point. The others are averaged in, and the mean is unsound if they are the majority.", "By our own rule, a cell is partly crystallised if its cations' strongest Bragg peak is over half a perfect crystal's. Glassy ones have 0.15 to 0.4 of it, and some lie between.", "The hybrid's gaps of these glasses can miss those of real films by about 2 eV either way. Silica's is 9.9 eV against a measured 8.9 (Afanas'ev and Stesmans, 2000).", "The quick quench leaves defects in some films, such as molecules of water, or silicon with under four anions."], "percent_of_stacks_with_a_gap": 100.0, "channel_gap_ev": 2.088, "values": {"electron_barrier_ev": 3.667, "hole_barrier_ev": 2.246, "insulator_gap_ev": 8.001, "density_g_cm3": 2.464, "optical_permittivity": 2.612}, "standard_errors_of_sampling": {"electron_barrier_ev": 0.097, "hole_barrier_ev": 0.098, "insulator_gap_ev": 0.06, "density_g_cm3": 0.017, "optical_permittivity": 0.01}, "standard_deviation_between_stacks_ev": 0.362, "with_the_glass_edges_from": {"r2scan": {"electron_barrier_ev": 2.792, "hole_barrier_ev": 0.23}, "hse06": {"electron_barrier_ev": 3.053, "hole_barrier_ev": 1.097}, "dielectric_dependent_pbe0_at_rest": {"electron_barrier_ev": 3.803, "hole_barrier_ev": 2.421}}, "partly_crystallised_but_counted_with_the_rest": {"stacks": "0 of 16", "cells_of_the_glass": "0 of 6"}, "estimate_for_four_sheets": {"how": "No such stack was calculated. Four free sheets' edges are placed by the potentials at their outermost sheet's atoms, in the monolayer's line-up. They are from a 6×6 k-mesh, which can widen the gap by about 0.1 eV.", "electron_barrier_ev": 3.675, "hole_barrier_ev": 2.786, "channel_gap_ev": 1.541}, "definitions": "The barrier for holes is the channel's valence edge less the insulator's, and that for electrons is the insulator's conduction edge less the channel's. By our own rule, the glass's valence edge passes over one filled level for every 20 anions, which in oxides usually puts it 0.2 to 0.7 eV under the highest, and with nitrogen can put it further. Its conduction edge passes over up to as many empty levels that are spread over fewer than ten atoms.", "run_times": ["r²SCAN and HSE06 on the channel in our DFT code, 2 runs (3 to 12 atoms): 8 to 30 s each on 16 vCPUs (AMD EPYC, Intel Xeon).", "melt, quench and vibrations of the glass with PET-MAD, 6 runs (147 atoms): 2,526 to 6,368 s each on 4 vCPUs (AMD EPYC).", "r²SCAN relaxation of the glass in our DFT code, 6 runs (147 atoms): 114 to 233 s each on 16 vCPUs (AMD EPYC).", "levels of the glass in our DFT code, once with HSE06 and twice with dielectric-dependent PBE0, 6 runs (147 atoms): 139 to 283 s each on 16 vCPUs (AMD EPYC, Intel Xeon).", "melt and quench of the film with PET-MAD, 16 runs (180 atoms): 2,249 to 5,730 s each on 4 vCPUs (AMD EPYC, Intel Xeon).", "relaxation of the sheet on the film with PET-MAD and D3, 16 runs (216 atoms): 363 to 1,248 s each on 4 vCPUs (AMD EPYC).", "r²SCAN+rVV10 relaxation of the stack in our DFT code, 16 runs (216 atoms): 49 to 238 s each on 16 vCPUs (AMD EPYC, Intel Xeon)."]}